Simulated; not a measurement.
{"formula": "La2Pd4AlSn", "space_group": "P-3m1", "property": "optical response and colour of a metal", "method": {"name": "r²SCAN", "program": "dft", "known_error": "In our tests on 21 metals, its reflectance near 633 nm missed the measured one by 4 percentage points in the median, but by 19 to 28 in copper, TiN and AuAl₂, and in an earlier test by 38 in VN."}, "notes": ["The spectrum is that of independent particles, without local fields or spin–orbit coupling. The free electrons' damping isn't calculated, but taken as 0.1 eV. The transitions between bands are smeared by 0.1 eV, and their lifetimes, which would smooth peaks and dips, are left out.", "A reflectance is a flat surface's at normal incidence, and the colour is that of its mirror reflection in daylight. They and ε are means over polarisations. The film is free-standing and has that mean ε, and the sunlight is AM1.5G. The sphere is far smaller than the wavelength, and a value for a range is a mean over photon energy. The dip is the lowest clear local minimum from 390 to 750 nm, and its place is only rough.", "r²SCAN misplaces the f levels of La, so the transitions from or to them are unreliable.", "The lowest plasmon is taken as the first energy at which ε₁ rises through zero with an ε₂ under 2, or under 5 if that zero is sharp. The strongest peak of energy loss can lie far higher. Over 8 eV ε₁ often grazes zero, so the plasmon can be many eV wide, and another zero could have counted. Its energy hasn't been tested against measurement."], "structure": {"cell": {"a": 4.54, "c": 9.649}, "sites": [["La", "2d", "1/3", "2/3", 0.2479], ["Pd", "2d", "1/3", "2/3", 0.5773], ["Pd", "2d", "1/3", "2/3", 0.9373], ["Al", "1a", 0, 0, 0], ["Sn", "1b", 0, 0, 0.5]], "relaxed_in": "r²SCAN", "starting_structure": "a calculated one from the Open Quantum Materials Database"}, "values": {"unscreened_plasma_energy_of_free_electrons_eV": 4.48, "least_unscreened_plasma_energy_over_polarisations_eV": 2.65, "polarisation_of_plasmon_and_onset": "across c", "lowest_plasmon_eV": 11.73, "interband_onset_eV": null, "reflectance_percent": {"450 nm": 37, "550 nm": 34, "633 nm": 45, "650 nm": 49}, "permittivity_at_633_nm": {"ε1": -2.1, "ε2": 8.6}, "dip_in_reflectance": {"wavelength_nm": 520, "reflectance_percent": 33}, "interband_ε2": {"0.5 eV": 83, "0.75 eV": 36, "1 eV": 20, "1.25 eV": 11, "1.5 eV": 8.0, "2 eV": 8.0, "3 eV": 9.6, "5 eV": 7.7}, "plasmonic_quality_−ε1/ε2_at_633_nm": 0.24, "colour_CIELAB": {"L*": 67, "a*": 9, "b*": 0, "C*": 9}, "sunlight_absorbed_by_an_opaque_piece_percent": 41, "daylight_through_a_10_nm_film_percent": 48, "width_of_hyperbolic_range_eV": 0.0, "absorption_of_a_small_sphere_in_water_um2_per_um3": {"400 to 700 nm": 23, "700 to 1350 nm": 7.3}, "mean_interband_ε2_from_800_to_2500_nm": 26}, "ground_state": {"method": "r²SCAN", "program": "dft", "energy_above_hull_meV_per_atom": 61, "magnetic_order": "none"}, "notes_on_the_results": {"notes": ["The free electrons' plasma energy is 4.48 eV (5.2 across c and 2.7 along c). The plasmon is given for light polarised across c, where the crystal conducts best. That polarisation's ε₁ first rises through zero at 2.09 eV, but with an ε₂ of 5.6 that is too damped to count as a plasmon. The lowest zero that is sharp, or has little loss, is the plasmon at 11.73 eV.", "Up to 8 eV, the mean ε₂ of the transitions between bands has a local peak of 12 at 3.4 eV. For light polarised across c, the ε₂ of the transitions between bands is already over 1 at 0.3 eV, the lowest energy that is looked at, so no onset is given. A clear window, in which it stays under 1 just above the plasmon, is looked for only where the plasmon lies under 5 eV.", "At 633 nm, by axis, ε is −1.8 + 5.0i across c and −2.6 + 16i along c. Depending on the polarisation, it reflects 41% across c and 53% along c, a contrast of 12 points.", "Between 0.5 and 5 eV, a small sphere of it in water absorbs with its most prominent peak at 1.87 eV, where its cross-section for each volume is 33 μm² per μm³ and ε is −3.5 + 4.5i for the polarisation that absorbs most. By 5 eV that cross-section has risen further, to 62. The sphere's plasmon needs ε₁ near −3.5 and a small ε₂.", "From 6.01 eV to 6.92 eV, ε₁ is negative for one polarisation and positive for another, and that is the widest of several such stretches. But to count as hyperbolic it has to be larger in size than ε₂ in both, and no such range is 0.05 eV wide. Within that stretch it comes nearest at 6.48 eV, where ε is −2.3 + 4.7i across c and 0.68 + 5.4i along c."]}, "run_times": {"this_property": ["r²SCAN single point with independent-particle optics (8 atoms, 450 k-points, 151 bands, k·p interpolation between the k-points): 1.9 min on 4 vCPUs (AMD EPYC)."]}}